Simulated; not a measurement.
{"material": "Fm-3m VN(100) on Fm-3m PmPo(100)", "family": "joints between two conductors", "design": {"substrate": "PmPo", "film": "VN", "fit": 1}, "method": "One abrupt interface between two stoichiometric slabs in vacuum, at 0 K, with the film strained to the substrate. Indices are on the axes of each space group's standard setting. Each crystal was relaxed beforehand in r²SCAN+rVV10 in VASP. The learned potential PET-MAD ranked its faces and endings, and with D3 chose the arrangement, and but for magnetic metals and some other magnets set the film's thinning and inner displacements and each slab's far face, which DFT holds as they are. r²SCAN+rVV10 in our DFT code (PAW, 480 eV, dipole correction) relaxed up to 6 Å on each side of the interface, and the same atoms of each slab alone, for up to three pairs of endings. The values are those of the pair with the highest work of separation less the cost of its two cuts, which is the potential's less what the bare slabs gain in DFT.", "check_against_measurements": {"summary": "The works were compared with published values for 30 pairs. The 6 pairs of solid elements, whose values rest on estimated surface energies, were 0.27 J/m² off (root mean square), but the 24 of a metal on a carbide, nitride or boride, mostly measured as liquid drops and then raised by 28% (the median by which the solid metals' calculated surface energies exceed their liquids' measured surface tensions), were 1.3 J/m² too high on average, and their differences hardly beat predicting none (1.15 against 1.26 J/m²). The work functions of 41 faces, nearly all of elements, were 0.31 eV off, and 0.11 eV too low on average. Works between other compounds, and the distance, are unchecked. About a fifth of the library was added after this comparison: most of its magnets, ordered alloys and semimetals, every crystal of over 24 atoms, and those with Pr, Nd or a noble gas.", "properties": {"work of separation": {"bar": "missed, with an error in a change of 1.18 J/m², against a bar of 0.45 and 1.44 for predicting no change", "least_change_taken_as_resolved": "1.45 J/m²"}, "contact potential": {"bar": "missed, with an error in a change of 0.41 eV, against a bar of 0.30 and 0.82 for predicting no change", "least_change_taken_as_resolved": "0.45 eV"}}}, "warnings": ["VN is taken to have no magnetic order, and so has no spin here, whether or not r²SCAN would give it a moment.", "The 4f electrons of Pm are held in the core, as for a trivalent atom, by pslibrary's PAW files with an added f projector that was set by agreement with VASP.", "Nothing tests how far the two crystals would react in time, or whether this interface could be grown. Other faces, endings or oxygen contents can give very different values."], "substrate": {"formula": "PmPo", "space_group": "Fm-3m", "lattice_lengths_A": [6.436, 6.436, 6.436], "face": "(100)", "cells_in_the_ending": 1, "outer_planes_before_relaxing": "PmPo, PmPo at 3.2 Å", "on_the_relaxed_bare_face": "each element's outermost atom lies at a depth of 0.0 Å for Po and 0.8 Å for Pm", "bare_work_function_eV": 3.25}, "film": {"formula": "VN", "space_group": "Fm-3m", "lattice_lengths_A": [4.099, 4.099, 4.099], "face": "(100)", "cells_in_the_ending": 1, "outer_planes_before_relaxing": "VN, VN at 2.0 Å", "on_the_relaxed_bare_face": "each element's outermost atom lies at a depth of 0.0 Å for N and 0.3 Å for V", "note": "The lattice lengths are the unstrained crystal's, and the bare levels the strained film's.", "bare_work_function_eV": 3.74}, "fit": "5 cells of VN(100) on 2 of PmPo(100), with [031] along [001], in 41.4 Å² and 76 atoms; the film is strained by −0.7% and −0.7% in the plane and +0.6% along its normal", "values": {"work_of_separation_J_per_m2": 1.34, "shortest_distance_across_A": 2.48, "contact_potential_eV": 0.49}, "standard_errors": {}, "definitions": {"work_of_separation_J_per_m2": "The energy to part the interface into two relaxed slabs, with the film still strained.", "shortest_distance_across_A": "The shortest distance between an atom of the substrate and one of the film.", "contact_potential_eV": "The film's work function less the substrate's, on the bare faces that join."}, "search": ["the learned potential PET-MAD, with D3's dispersion, relaxed 32 placings, and has a work of separation of 1.41 J/m² for this one", "PmPo ends, before relaxing and in one cell of its face, in PmPo, PmPo at 3.2 Å", "VN ends, before relaxing and in one cell of its face, in VN, VN at 2.0 Å", "the potential has no spin, and was given La in place of Pm"], "other_endings": [], "bonding": "shortest distance across 2.48 Å (N–Pm, the film's atom first); contacts within 1.17 times their covalent radii and 0.7 Å of both atoms' shortest: N–Pm 9.7 per nm² at 2.48–2.61 Å, V–Pm 9.7 per nm² at 2.95–3.04 Å, V–Po 2.4 per nm² at 3.42 Å", "structure": {"cell_A": [[4.551, 4.551, 0.0], [-4.551, 4.551, 0.0], [0.0, 0.0, 38.4]], "symbols": "Pm Po Pm Po Pm Po Pm Po Pm Po Pm Po Pm Po Pm Po V N V N V N V N V N V N V N V N V N V N V N V N V N V N V N V N V N V N V N V N V N V N V N V N V N V N V N V N V N V N", "substrate_atoms": 16, "positions_from_the_learned_potential_A": [[-2.26, 6.83, 7.79], [-4.54, 4.55, 7.18], [-4.54, 4.55, 10.67], [-2.27, 6.83, 10.93], [-2.26, 6.83, 14.11], [-4.54, 4.56, 14.19], [0.06, 9.03, 18.44], [2.27, 2.29, 17.37], [-2.26, 2.28, 7.79], [0.01, 4.55, 7.18], [0.01, 4.55, 10.67], [-2.27, 2.28, 10.93], [2.27, 6.83, 14.12], [0.0, 4.55, 14.19], [-0.02, 4.62, 18.44], [-2.22, 2.25, 17.42], [-3.23, 3.81, 30.96], [-1.41, 4.72, 31.22], [0.41, 1.08, 29.16], [-3.22, 3.81, 29.04], [-3.23, 3.81, 27.0], [0.41, 1.08, 27.0], [0.14, 1.1, 25.07], [-3.41, 3.88, 24.91], [-3.37, 3.8, 22.75], [0.24, 1.11, 22.96], [0.16, 1.32, 21.03], [-3.5, 3.87, 20.69], [-0.5, 2.9, 30.96], [1.32, 3.81, 31.22], [-1.41, 4.72, 29.16], [-0.49, 2.9, 29.04], [-0.5, 2.9, 27.0], [-1.41, 4.72, 27.0], [-1.62, 4.77, 25.07], [-0.71, 2.93, 24.92], [-0.74, 2.94, 22.77], [-1.58, 4.78, 22.95], [-1.73, 4.77, 21.01], [-0.68, 3.06, 20.64], [0.41, 5.63, 30.96], [2.23, 6.54, 31.22], [-0.5, 7.45, 29.16], [0.42, 5.63, 29.04], [0.41, 5.63, 27.0], [-0.5, 7.45, 27.0], [-0.72, 7.59, 25.07], [0.19, 5.72, 24.92], [0.23, 5.74, 22.73], [-0.68, 7.53, 22.94], [-0.8, 7.42, 21.0], [0.22, 5.66, 20.68], [3.14, 4.72, 30.96], [0.41, 1.08, 31.22], [2.23, 6.54, 29.16], [3.15, 4.72, 29.04], [3.14, 4.72, 27.0], [2.23, 6.54, 27.0], [1.96, 6.61, 25.08], [2.9, 4.79, 24.91], [2.94, 4.8, 22.74], [2.03, 6.57, 22.92], [2.09, 6.63, 20.9], [2.99, 4.78, 20.63], [-2.32, 6.54, 30.96], [-0.5, 7.45, 31.22], [1.32, 3.81, 29.16], [-2.31, 6.54, 29.04], [-2.32, 6.54, 27.0], [1.32, 3.81, 27.0], [1.02, 3.92, 25.08], [2.03, 2.06, 24.95], [-2.48, 6.6, 22.86], [1.11, 3.87, 22.95], [1.24, 3.8, 21.04], [2.0, 2.01, 20.75]], "relaxed_positions_A": [[-2.26, 6.83, 7.79], [-4.54, 4.55, 7.18], [-4.54, 4.55, 10.67], [-2.27, 6.83, 10.93], [-2.27, 6.82, 14.08], [-4.54, 4.55, 14.1], [0.09, 9.03, 18.22], [2.25, 2.32, 17.23], [-2.26, 2.28, 7.79], [0.01, 4.55, 7.18], [0.01, 4.55, 10.67], [-2.27, 2.28, 10.93], [2.28, 6.82, 14.07], [0.0, 4.54, 14.1], [-0.05, 4.63, 18.22], [-2.22, 2.23, 17.25], [-3.32, 3.96, 30.72], [-1.49, 4.87, 30.97], [0.33, 1.23, 28.91], [-3.31, 3.96, 28.79], [-3.31, 3.96, 26.76], [0.33, 1.23, 26.76], [0.33, 1.18, 24.79], [-3.26, 3.97, 24.66], [-3.31, 3.96, 22.52], [0.32, 1.23, 22.67], [0.29, 1.43, 20.75], [-3.39, 3.98, 20.4], [-0.59, 3.05, 30.72], [1.24, 3.96, 30.97], [-1.49, 4.87, 28.91], [-0.58, 3.05, 28.79], [-0.58, 3.05, 26.76], [-1.49, 4.87, 26.76], [-1.4, 4.85, 24.81], [-0.59, 3.0, 24.65], [-0.64, 3.05, 22.51], [-1.49, 4.86, 22.67], [-1.63, 4.86, 20.73], [-0.55, 3.19, 20.33], [0.32, 5.78, 30.72], [2.15, 6.69, 30.97], [-0.58, 7.6, 28.91], [0.33, 5.78, 28.79], [0.33, 5.78, 26.76], [-0.58, 7.6, 26.76], [-0.53, 7.71, 24.81], [0.31, 5.82, 24.66], [0.29, 5.77, 22.51], [-0.57, 7.62, 22.66], [-0.64, 7.51, 20.75], [0.34, 5.73, 20.41], [3.05, 4.87, 30.72], [0.33, 1.23, 30.97], [2.15, 6.69, 28.91], [3.06, 4.87, 28.79], [3.06, 4.87, 26.76], [2.15, 6.69, 26.76], [2.1, 6.67, 24.79], [3.03, 4.88, 24.66], [3.05, 4.89, 22.51], [2.11, 6.68, 22.62], [2.24, 6.7, 20.67], [3.17, 4.87, 20.35], [-2.41, 6.69, 30.72], [-0.58, 7.6, 30.97], [1.24, 3.96, 28.91], [-2.4, 6.69, 28.79], [-2.4, 6.69, 26.76], [1.24, 3.96, 26.76], [1.17, 3.99, 24.79], [2.16, 2.15, 24.72], [-2.39, 6.67, 22.65], [1.22, 3.96, 22.66], [1.39, 3.95, 20.77], [2.13, 2.13, 20.5]], "largest_force_eV_per_A": 0.072}, "run_times": ["structure search with the learned potential PET-MAD and D3 (76 atoms): 122 s on 16 vCPUs (AMD EPYC).", "r²SCAN+rVV10 relaxation of a slab in our DFT code, 3 runs (16 to 76 atoms): 71 to 3,095 s each on 16 vCPUs (AMD EPYC).", "r²SCAN+rVV10 single point of a slab in our DFT code, 2 runs (16 to 76 atoms): 26 to 659 s each on 16 vCPUs (AMD EPYC).", "r²SCAN+rVV10 relaxation of a slab in our DFT code (60 atoms): 191 s on 16 vCPUs (AMD EPYC).", "r²SCAN+rVV10 single point of a slab in our DFT code (60 atoms): 43 s on 16 vCPUs (AMD EPYC)."]}